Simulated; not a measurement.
{"formula": "Ag2MnGeS4", "space_group": "I-4", "property": "effective masses", "method": {"name": "r²SCAN without spin–orbit coupling or phonons, as the bare bands' conductivity masses, averaged over each edge's carriers at 300 K", "program": "The DFT code and BoltzTraP2 26.3.1", "known_error": "We have no test on magnets, whose masses depend strongly on the functional."}, "notes": ["A carrier's mass is the harmonic mean over directions.", "The distance to the next band is the least at one k-point, among the states within 0.1 eV of the edge.", "The moments are held in their order, which a real crystal may have lost at 300 K. Another order, even of nearly the same energy, can halve or double a heavy mass.", "The remaining notes are on the crystal's structure and ground state.", "r²SCAN can choose the wrong magnetic order, or give one to a crystal that really has none."], "caution": "The crystal's structure or ground state is in some doubt; see the notes after the results.", "values": {"electron_mass_mₑ": 0.31, "electron_masses_by_direction_mₑ": {"in the ab plane": 0.29, "along c": 0.38}, "electron_density_of_states_mass_mₑ": 0.3, "effective_density_of_conduction_states_at_300_K_per_cm3": 4e+18, "distance_to_the_next_conduction_band_of_its_spin_eV": 0.41, "hole_mass_mₑ": 2.9, "hole_masses_by_direction_mₑ": {"in the ab plane": 2.4, "along c": 4.9}, "hole_density_of_states_mass_mₑ": 6.9, "effective_density_of_valence_states_at_300_K_per_cm3": 4.6e+20, "distance_to_the_next_valence_band_of_its_spin_eV": 0.0}, "structure": {"cell": {"a": 5.735, "c": 10.742}, "sites": [["Ag", "2a", 0, 0, 0], ["Ag", "2c", 0, 0.5, 0.25], ["Mn", "2b", 0, 0, 0.5], ["Ge", "2d", 0, 0.5, 0.75], ["S", "8g", 0.2147, 0.2654, 0.6301]], "relaxed_in": "r²SCAN", "starting_structure": "a calculated one, made by putting other elements into a structure from the Materials Project or the Crystallography Open Database and relaxing it with the learned potential PET-OMat"}, "ground_state": {"method": "r²SCAN", "program": "dft", "energy_above_hull_meV_per_atom": 0, "magnetic_order": "antiferromagnetic"}, "notes_on_the_results": {"notes": ["The magnetic cell is twice as large as the crystal's primitive cell. That folds the bands, so the next band can be the same one, brought from another wavevector.", "The remaining notes are on the crystal's structure and ground state.", "Without a U, the gap in r²SCAN of a compound with moments on an open d shell can be several times too narrow."]}, "run_times": {"this_property": ["r²SCAN single point with band energies, 7 runs (16 atoms, 128 k-points, spin-polarised): from 28 s (bands at 1 k-point) to 2.1 min (bands at 320 k-points) on 16 vCPUs (AMD EPYC), summing to 8.7 min.", "BoltzTraP2, band interpolation and Boltzmann transport (16 atoms, 12 bands, 553 irreducible k-points): 16 s on 4 vCPUs (AMD EPYC).", "Together these used 2.3 vCPU-hours."]}}